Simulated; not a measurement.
{"formula": "YInF6", "space_group": "Fm-3m", "property": "point defect", "of": {"defect": "In on Y's site"}, "method": {"name": "HSE06 supercell at one k-point, with the atoms held where r²SCAN left them after a search in PBEsol, and corrected for its size", "program": "VASP 6.6.1, with our DFT code for the band gap and the permittivities, and pydefect 0.10.1 for the correction"}, "notes": ["An electron that might trap itself beside it wasn't sought.", "The remaining notes are on the crystal's structure and ground state.", "The gap of a halide in r²SCAN is typically 25 to 35% too narrow, by our tests."], "caution": "Some of these results are doubtful; see the notes after them.", "values": {"stable_charges": null, "transition_levels": null}, "structure": {"cell": {"a": 8.488}, "sites": [["Y", "4a", 0, 0, 0], ["In", "4b", 0.5, 0.5, 0.5], ["F", "24e", 0.2558, 0, 0]], "relaxed_in": "r²SCAN", "starting_structure": "a calculated one from the Alexandria database"}, "ground_state": {"method": "r²SCAN", "program": "our DFT code", "energy_above_hull_meV_per_atom": 53, "magnetic_order": "none"}, "notes_on_the_results": {"notes": ["Charges from +2 to −2 were calculated, in a supercell of 48 atoms whose images lie 10.4 Å apart. There, at one mean-value k-point, away from Γ, VASP relaxed 16 defect structures with PBEsol, and then, with r²SCAN, the best at each charge that the defect held. A relaxation stops, often at its first step in the second functional, once it is predicted to gain under 4 meV more in the first or 8 meV in the second, and that gain is counted. One that runs out of steps may have up to 50 meV left. The size correction (after Kumagai and Oba) uses a static permittivity of 5.5.", "VASP then ran HSE06 on four of the defect's structures and on the perfect cell, with the atoms held. Those are the states that were stable in r²SCAN or might become so, and the hybrid hasn't tested any other charge. The valence-band top is the perfect cell's highest level, moved by r²SCAN's step from its k-point to the true top, and the gap of 8.3 eV is HSE06's by our DFT code.", "Its levels in HSE06 aren't settled, since the study in r²SCAN, with self-interaction taken out, traps a hole on it, and the hybrid binds it less than that study does, and by under 0.6 eV if at all, on a structure from that study.", "Counting from the valence-band top, the study from r²SCAN's energies, in the same gap, has (+1/0) at 1.83 eV; (0/−1) at 7.71 eV. That study's energy at a charge of +1 isn't plain r²SCAN's, whose self-interaction tends to spread a carrier. The trapped hole's energy is taken from its orbital, as calculated in the same structure without that carrier. Not all of that study's levels are settled.", "These further numbers aren't settled. By HSE06's own states, at +1, 0, −1 and −2, (+1/0) lies 0.01 eV above the valence-band top, (0/−1) lies 0.52 eV below the conduction-band bottom and (−1/−2) lies 0.00 eV below the conduction-band bottom."], "on_the_method": {"known_error": "This sort of defect wasn't checked systematically, but donors' levels deeper than 0.1 eV were 0.3 eV from measured ones on average, and anion vacancies' 0.5 eV."}}, "run_times": {"this_property": ["Our DFT code, r²SCAN single point (8 atoms, 4×4×4 k-mesh): 7 s on 4 vCPUs (Intel Xeon).", "Our DFT code, HSE06 single point (8 atoms, 3×3×3 k-mesh): 4 s on 16 vCPUs (AMD EPYC).", "Our DFT code, r²SCAN single point with band energies (8 atoms, 5×5×5 k-mesh, bands at 4 k-points): 8 s on 4 vCPUs (Intel Xeon).", "Our DFT code, r²SCAN DFPT Γ-point phonons, permittivity and Born charges with their ground state (8 atoms, 4×4×4 k-mesh, further k-points of its own for the field's response): 26 s on 4 vCPUs (AMD EPYC).", "pydefect, finite-size charge corrections, 22 runs: 2 to 3 s each on 4 vCPUs (Intel Xeon), summing to 47 s.", "Its runs, timed or not, include those on the perfect crystal, and the semilocal search for the defect's structures."]}}